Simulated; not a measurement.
{"formula": "Ag2Zn3", "space_group": "R-3m", "property": "plasma frequency and Fermi velocity", "method": {"name": "r²SCAN", "program": "The DFT code and BoltzTraP2 26.3.1", "known_error": "In our tests on 28 metals, its plasma frequencies missed the measured ones by 13% in the median and were mostly too high, most of all in the magnets Fe and FeSn, at 1.7 and 2.6 times the measured."}, "notes": ["BoltzTraP2 interpolated the bands from 1938 irreducible k-points. The sums over the Fermi surface are at 300 K, without spin–orbit coupling. The plasma frequency is Drude's, unscreened. All electrons are taken to have one mean free path λ, which isn't calculated. Correlations that make electrons heavier are left out."], "values": {"plasma_frequency_eV": 8.27, "rms_fermi_velocity_1e5_m_per_s": 12.5, "resistivity_times_mean_free_path_1e-16_ohm_m2": 9.52, "lowest_plasma_frequency_eV": 8.06, "highest_plasma_frequency_eV": 8.68, "resistivity_times_mean_free_path_along_best_axis_1e-16_ohm_m2": 9.38, "resistivity_times_mean_free_path_along_worst_axis_1e-16_ohm_m2": 9.82}, "structure": {"cell": {"a": 2.839, "c": 33.257}, "sites": [["Ag", "6c", 0, 0, 0.4006], ["Zn", "3a", 0, 0, 0], ["Zn", "6c", 0, 0, 0.1986]], "relaxed_in": "r²SCAN", "starting_structure": "a calculated one from the Alexandria database"}, "ground_state": {"method": "r²SCAN", "program": "dft", "energy_above_hull_meV_per_atom": 45, "magnetic_order": "none"}, "notes_on_the_results": {"notes": ["The plasma frequency is 8.06 eV in the ab plane and 8.68 along c, with a root mean square of 8.27. On their own k-mesh, these sums have 0.26 states per eV and atom at the Fermi level.", "The resistivity times λ is 9.38 × 10⁻¹⁶ Ω m² in the ab plane and 9.82 along c, with a harmonic mean of 9.52.", "The remaining notes are on the crystal's structure and ground state.", "Another structure of this formula, one from Alexandria in space group C2/m, lies 13 meV per atom below the crystal."]}, "run_times": {"this_property": ["r²SCAN single point with band energies, 5 runs (5 atoms, 675 k-points): from 10 s (bands at 111 k-points) to 26 s (bands at 320 k-points) on 4 vCPUs (Intel Xeon), summing to 96 s.", "r²SCAN single point with band energies, 3 runs (5 atoms, 675 k-points): from 6 s (bands at 969 k-points) to 12 s (bands at 765 k-points) on 16 vCPUs (Intel Xeon), summing to 28 s.", "BoltzTraP2, band interpolation and Boltzmann transport, 4 runs (5 atoms, 4 bands): from 8 s (266 irreducible k-points) to 27 s (1,938 irreducible k-points) on 4 vCPUs (AMD EPYC), summing to 58 s.", "Together these used 18 vCPU-minutes."]}}